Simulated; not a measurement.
{"formula": "Ti6AlSb", "space_group": "Amm2", "property": "electric field gradients and quadrupole couplings", "method": {"name": "r²SCAN", "program": "dft", "known_error": "In our tests on 74 crystals, none a known magnet or with a U, 83 quadrupole couplings lay typically 10% from the measured ones, but small ones can be far off, and in four salts with nearly degenerate d orbitals Fe's Mössbauer splittings were mostly 1.6 to 3 times too large."}, "notes": ["The gradients are for atoms at rest. Vzz is the tensor's principal value of largest size. A coupling is the size of eQVzz/h, for the isotope's tabulated quadrupole moment Q (Stone, IAEA, INDC(NDS)-0833, 2021). A site's number counts its element's sites in the structure's order.", "Spin–orbit coupling is left out, which can move the gradients at and beside Sb. In our tests it moved some heavy elements' by next to nothing, and Bi's in Bi₂Se₃ by over half.", "The gradients are those of the magnetic state, whose order, uneven filling of the orbitals or slight distortion can give a site a gradient or an asymmetry that the structure's symmetry forbids. Where it makes a site's atoms differ, the largest is given. An NQR line leaves out the hyperfine field of that order, which would split it.", "The remaining notes are on the crystal's structure and ground state.", "r²SCAN can give a metal moments that are too large, or that the real one lacks, and can choose the wrong order."], "caution": "Some of these results are doubtful; see the notes after them.", "values": {"sites": {"Ti1": {"Vzz_1e21_V_per_m2": 0.86, "asymmetry": 0.37, "isotope": "49Ti", "quadrupole_coupling_size_MHz": 5.12, "highest_NQR_line_MHz": 1.08}, "Ti2": {"Vzz_1e21_V_per_m2": 3.91, "asymmetry": 0.26, "isotope": "49Ti", "quadrupole_coupling_size_MHz": 23.3, "highest_NQR_line_MHz": 4.96}, "Ti3": {"Vzz_1e21_V_per_m2": -2.53, "asymmetry": 0.2, "isotope": "49Ti", "quadrupole_coupling_size_MHz": 15.1, "highest_NQR_line_MHz": 3.23}, "Ti4": {"Vzz_1e21_V_per_m2": 4.3, "asymmetry": 0.94, "isotope": "49Ti", "quadrupole_coupling_size_MHz": 25.7, "highest_NQR_line_MHz": 4.98}, "Al": {"Vzz_1e21_V_per_m2": -0.62, "asymmetry": 0.44, "isotope": "27Al", "quadrupole_coupling_size_MHz": 2.2, "highest_NQR_line_MHz": 0.637}, "Sb": {"Vzz_1e21_V_per_m2": 3.32, "asymmetry": 0.72, "Vzz_axis": "along b (towards a neighbouring Ti)", "isotope": "121Sb", "quadrupole_coupling_size_MHz": 43.6, "highest_NQR_line_MHz": 12.1}}}, "structure": {"cell": {"a": 4.663, "b": 6.086, "c": 9.743}, "sites": [["Ti", "2a", 0, 0, 0], ["Ti", "2b", 0.5, 0, 0.2835], ["Ti", "4d", 0, 0.2586, 0.2339], ["Ti", "4e", 0.5, 0.2334, 0.5468], ["Al", "2a", 0, 0, 0.4729], ["Sb", "2b", 0.5, 0, 0.808]], "relaxed_in": "r²SCAN", "starting_structure": "a calculated one from the Alexandria database"}, "ground_state": {"method": "r²SCAN", "program": "dft", "energy_above_hull_meV_per_atom": 15, "magnetic_order": "antiferromagnetic"}, "notes_on_the_results": {"notes": ["By Löwdin's projections, Sb's p orbital along the axis of Vzz holds 1.28 electrons, and the two across it 1.30 each on average. These counts move charge from anions to cations, so they compare only between sites with like neighbours, and to about 0.03 electron. In our tests an imbalance of under 0.2 electron followed the gradient poorly.", "At Ti1, Ti2, Ti3, Ti4 and Al, a coarser mesh of k-points may change the gradient by up to a quarter, or by 0.04 × 10²¹ V/m² where it is small.", "Where the asymmetry is near 1, Vzz's sign and axis say little."]}, "run_times": {"this_property": ["r²SCAN single point with electric field gradients, 2 runs (16 atoms, spin-polarised): 2.1 min (700 k-points) and 2.6 min (320 k-points) on 16 vCPUs (AMD EPYC).", "r²SCAN single point (16 atoms, 336 k-points, spin-polarised): 2.5 min on 16 vCPUs (AMD EPYC).", "Together these used 1.9 vCPU-hours."]}}